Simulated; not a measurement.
{"formula": "SrZrSb2", "space_group": "R-3m", "property": "orbital make-up of the electronic states", "method": {"name": "r²SCAN+rVV10, with Löwdin's projections of the states", "program": "our DFT code", "known_error": "In our tests on 61 crystals, our DFT code and VASP agreed within 0.05 eV on a centre and 1 point on a share nine times in ten, but another choice of orbitals often changes a share by 10 to 60% of itself, and typically moves a centre by 0.1 eV, or by 0.3 for an early metal's d and 0.7 for a metal's p."}, "notes": ["Our DFT code projects the states on free atoms' orbitals, made orthogonal by Löwdin's method, and our own script averages over energy, so counts and shares are approximate.", "A shell's centre is the mean energy of the middle 80% of its filled states, over all its element's atoms, and its marks are the means around their 10% and 90% points. Its count includes its share of the bonds, so a formally empty shell has one too.", "Energies are from the Fermi level, and states are counted down to −17 eV. A shell may have gaps between its marks, so its centre is a mean and needn't be a level. Weight in a distant band can pull a mark far out, and the centre too.", "Densities of states are of both spins, and are converged to about 5%, except beside narrow peaks and in dips. Those at the Fermi level are averaged over about 0.1 eV, so beside a steep edge they take in its tail.", "The rest of the states lies in shells that aren't named, such as most elements' outer s, or in no orbital, as between the atoms. Most metals' empty p shells aren't projected on, so their neighbours' counts and shares take in part of that weight.", "The empty d shell of Sr is projected on for the shares, and not for the counts.", "The d shell of Sr is wide enough to take in part of the neighbours' states, so its weight at the Fermi level can be too high.", "These states are calculated without spin–orbit coupling, which would split Sb 5p."], "structure": {"cell": {"a": 4.283, "c": 22.653}, "sites": [["Sr", "3a", 0, 0, 0], ["Zr", "3b", 0, 0, 0.5], ["Sb", "6c", 0, 0, 0.2384]], "relaxed_in": "r²SCAN+rVV10", "starting_structure": "a calculated one from the Alexandria database"}, "values": {"filled_shells": {"Zr 4d": {"electrons_per_atom": 2.8, "centre_eV": -2.4, "lower_mark_eV": null, "upper_mark_eV": -1.0}, "Sb 5s": {"electrons_per_atom": 1.7, "centre_eV": -9.12, "lower_mark_eV": -9.8, "upper_mark_eV": -7.8}, "Sb 5p": {"electrons_per_atom": 4.2, "centre_eV": -2.28, "lower_mark_eV": -3.6, "upper_mark_eV": -1.0}}, "states_at_the_fermi_level_per_eV_per_atom": 0.19, "mean_states_per_eV_per_atom_in_ranges_from_the_fermi_level": {"−1.5 to 0 eV": 0.46, "−0.3 to 0 eV": 0.17, "0 to 0.3 eV": 0.21, "0 to 1.5 eV": 0.44}, "shares_at_the_fermi_level_percent": {"Zr 4d": 43, "Sb 5p": 35, "Sr 4d": 17, "the rest": 4}, "states_at_the_fermi_level_per_eV_per_atom_of_its_element": {"Sr 4d": 0.13, "Zr 4d": 0.33, "Sb 5s": 0.002, "Sb 5p": 0.13}}, "ground_state": {"method": "r²SCAN+rVV10", "program": "our DFT code", "energy_above_hull_meV_per_atom": 0, "magnetic_order": "none"}, "notes_on_the_results": {"notes": ["Part of Zr 4d lies far down, among the s bands, which pull its lower mark down to −6.4 eV, so that isn't given as a value.", "Within 1.5 eV of the Fermi level the density of states, per eV and atom and averaged over about 0.1 eV, is highest (0.86) at +0.75 eV. It stays above half of that from +0.48 to +0.97 eV. Within 1.5 eV of the Fermi level it is lowest (0.17) at −0.25 eV."]}, "run_times": {"this_property": ["Our DFT code, r²SCAN+rVV10 single point with density of states, 2 runs (4 atoms, 10×10×10 k-mesh, 18×18×18 k-mesh for the density of states): 17 s each on 16 vCPUs (AMD EPYC).", "Of these, the runs added for the analysis of the shells (methods run: r²SCAN+rVV10) used 4.5 vCPU-minutes.", "Of these, the runs added for the analysis of the Fermi level (methods run: r²SCAN+rVV10) used 4.5 vCPU-minutes.", "A calculation may also rest on runs that weren't added for it."]}}